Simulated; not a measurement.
{"formula": "RbLiCdO2", "space_group": "C2/m", "property": "refractive index and optical absorption", "method": {"name": "r²SCAN by independent particles, moved to HSE06's gap, without excitons, local fields, phonons or spin–orbit coupling", "program": "dft", "known_error": "In our tests on 54 crystals with direct gaps over 1.2 eV, it missed the refractive index measured below the gap by 3% on average, while Abbe numbers were about a quarter too high, and absorption near the edge was often only half the measured."}, "notes": ["The onsets share the error of HSE06's gap. In our tests on 31 oxides and halides of Zn, Cd, Ga, In, Ge, Sn or Sb, HSE06's gap was nearly always narrower than the measured one, by 0.55 eV on average.", "The remaining notes are on the crystal's structure and ground state.", "The gap of an oxide of Zn, Cd, In or tetravalent Sn in r²SCAN is often half the real one."], "values": {"refractive_index_at_long_wavelengths": 1.85, "electronic_permittivity": 3.43, "refractive_index_at_589_nm": 1.94, "refractive_index_at_589_nm_by_polarisation": {"at 15° from c": 1.85, "along b": 1.97, "at 26° from a": 1.98}, "birefringence_at_long_wavelengths": 0.095, "birefringence_at_589_nm": 0.13, "abbe_number": null, "onset_of_direct_absorption_at_1_per_μm_eV": 2.72, "onset_above_band_gap_eV": 0.08, "onset_of_direct_absorption_at_10_per_μm_eV": 3.79, "direct_absorption_at_589_nm_per_μm": 0, "efficiency_of_an_ideal_solar_cell_0.5_μm_thick_by_direct_absorption_percent": 8.2}, "structure": {"cell": {"a": 11.486, "b": 3.614, "c": 7.964, "beta": 100.87}, "sites": [["Rb", "4i", 0.1662, 0, 0.1496], ["Li", "4i", 0.1886, 0, 0.5481], ["Cd", "4i", 0.4544, 0, 0.3159], ["O", "4i", 0.1352, 0, 0.7894], ["O", "4i", 0.3604, 0, 0.5557]], "relaxed_in": "r²SCAN", "starting_structure": "a calculated one from the Alexandria database"}, "ground_state": {"method": "r²SCAN", "program": "dft", "energy_above_hull_meV_per_atom": 0, "magnetic_order": "none"}, "notes_on_the_results": {"notes": ["Every transition is moved up by 0.91 eV, which makes the least direct gap 2.69 eV, as in HSE06. The band gap in HSE06 is 2.64 eV, and without phonons nothing is absorbed between the two.", "The transition across r²SCAN's least direct gap, at Γ, is allowed: its Kane energy 2|p|²/m is 1.15 eV, as a mean over polarisations.", "Some polarisation reaches 1 per μm at 2.69 eV, and at 2.89 eV all of them do, a spread of 0.21 eV. The first polarisation lies along b and the last at 10° from c, 90° apart.", "Up to 10 eV, the mean ε₂, smoothed by 0.1 eV, has peaks of 1.9 at 5.4 eV, 2.5 at 8.3 eV and 2.6 at 9.1 eV.", "The mean index rises by 0.1022 from 656 to 486 nm, for an Abbe number of 9.2, which doesn't count, since the crystal absorbs at or near those wavelengths.", "Sunlight (AM1.5G) offers 4.6 mA/cm² above the band gap of 2.64 eV, of which a film 500 nm thick on a mirror, with no reflection at its front, absorbs 3.8. With only the radiative loss of a perfect absorber with that gap, a film's efficiency would be 8.2%."]}, "run_times": {"this_property": ["HSE06 single point with band energies (10 atoms, 60 k-points, bands at 3 k-points): 19 s on 16 vCPUs (Intel Xeon).", "r²SCAN single point with independent-particle optics (10 atoms, 120 k-points, 60-point k-mesh for the optics, 78 bands, k·p interpolation between the k-points): 37 s on 4 vCPUs (Intel Xeon).", "r²SCAN single point with independent-particle optics (10 atoms, 120 k-points, 1 k-point for the optics, 16 empty bands): 23 s on 4 vCPUs (Intel Xeon).", "Together these used 9.1 vCPU-minutes."]}}